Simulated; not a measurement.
{"property": "core-level binding energies and their shifts (XPS)", "surface": "bare α-Al₂O₃(0001)", "species": "NF3 (nitrogen trifluoride), after a reaction on the surface. It is split into NO (with O from the slab, with no bond to the surface) and 3 × F (bonded to the surface's Al). Within the adsorbate 3 F–N bonds opened. Within the slab 3 Al–O bonds opened and 1 Al–O bond formed.", "structure_from": "r²SCAN+rVV10 in our DFT code relaxed it, after a search with a learned potential. That search was for the whole adsorbate and met this product on the way, so other products may lie lower, and the barrier to it wasn't calculated. In that functional it lies at -6.69 eV from the clean slab and the free adsorbate.", "series": ["Core levels of the products of the adsorption of fluorinating gases on bare α-Al₂O₃(0001), changing the gas", "Core levels of the products of the adsorption of the compounds MF3 on bare α-Al₂O₃(0001), changing the central atom M", "Core levels of the products of the adsorption of NF3 on bare oxides, changing the oxide", "Core levels of the products of the adsorption of NF3 on α-Al₂O₃(0001), changing how the surface is ended"], "slab": "The slab was cut from the bulk crystal, with 4 Al–O₃–Al layers, of which the lowest is held. Its back is bare and relaxed. Here its cell has 56 Al, 84 O, N and 3 F in all, on 1.37 nm², which makes 0.73 of the added species per nm².", "definition": "A binding energy is the energy that takes one electron out of that atom's core shell, with the other electrons relaxed and the nuclei held, as in the main line of an X-ray photoelectron spectrum (XPS). It counts from the clean face's vacuum level, with the substrate's own lines held where they are on the clean face, as spectra are aligned in practice. A measured spectrum counts from the sample's Fermi level, and so lies several eV lower, so it's the distances between the lines here, the substrate's included, that compare with one. A shift is this line less the other, so that a positive one is a higher binding energy. Its initial-state part is the change in the depth of the shell's Kohn–Sham level without a hole, and its final-state part is the rest, which is negative where the hole is better screened. Satellites, multiplets and vibrations are left out.", "method": "Plane-wave PAW DFT in VASP 6.6.1, in r²SCAN, HSE06 and PBEsol, all on that one structure, with a cutoff of 450 eV, real-space projectors, Gaussian smearing of 0.05 eV, the Γ point, and the Coulomb kernel cut off across the vacuum. The PAW files are Al_GW, O, N_GW and F. Each energy is the difference of two self-consistent total energies, with and without the hole (ΔSCF). The hole is spherical and has no spin, and the rest of the core is frozen. The runs have no spin. The electron leaves the slab. Our own classical correction turns the thin slab, with a hole in every cell, into a thick solid with one hole. It treats the hole as a charge in a layered dielectric (after Komsa and Pasquarello, Phys. Rev. Lett. 110, 095505, 2013), whose permittivity is the slab's own answer to a field in r²SCAN. With a hole the bands' fillings are held, with few or no empty bands, so VASP's warnings of too few bands and of their order are expected. The energy is minimised until a step gains under 3 meV, or for at most 16 steps (twice, if those still gain over 30), in PBEsol from the ground state's orbitals, and then in each other functional from the last one's. That aims at the state which grows out of the ground state, though where the hole pulls an empty level down, electrons can drift into it. Charges are Bader's, from critic2, and count the hole's own. They're only a rough guide to a shift, since a hole makes its atom's basin swell, and the border between two atoms of one element moves easily. So a species' gain of Bader electrons overstates what the hole draws from the slab, most of all where its atom is bonded to the surface. A bond here is a distance within about 0.4 Å of the sum of two covalent radii.", "scale": "The calculation gives only differences, so each functional is made to match one measured line of each element, which no shift depends on: F 1s at 694.31 eV in HF gas (as given by Beach, 1985); N 1s at 405.52 eV in NH3 gas (as given by Jana and Herbert, 2023); O 1s at 539.9 eV in H2O gas (as given by Ozaki et al., 2016); Al 2p3/2 at 72.7 eV from the Fermi level in aluminium (as given by Preobrajenski et al., 2021), with HSE06 made to match r²SCAN on AlCl3 gas instead. ", "known_errors": "Our lab check was on OH, water and small molecules on oxides, half of them on TiO₂. r²SCAN missed 14 measured shifts between two lines of one element in one sample by 0.30 eV on average, or 11% of their mean size (HSE06 by 0.31 eV and PBEsol by 0.29 eV), and by 1.1 at most, and had the right sign in 14 of the 14 of 0.2 eV or more. It missed 4 distances between lines of unlike elements by 0.34 eV on average, or 0.16% (HSE06 by 0.26 eV and PBEsol by 0.53 eV), and by 0.5 at most. That met our own marks. It had no case like this one, with such a species on this sort of substrate, so these values' errors may be larger. The scale of Al is set in a metallic crystal, and carries over to other materials less well. On such scales r²SCAN's binding energies of gases were off from measurements by -0.1 to +0.1 eV for Sn, -1.2 to -0.3 eV for Ti, -1.1 to -0.3 eV for Cr, +0.3 to +0.4 eV for Fe and +0.2 to +0.9 eV for Co (at most 0.3%), and no other element was tested. A distance between such a line and another element's has that error too, and shifts between like compounds should be surer. On the molecules by which we chose the PAW files, r²SCAN's shifts differed on average from those of all-electron PySCF, whose whole core relaxes, by 0.03 eV for F (3%; 8 molecules; 0.01 eV in the final-state part alone), 0.04 eV for N (1%; 8 molecules; 0.02 eV in the final-state part alone), 0.03 eV for O (2%; 8 molecules; 0.05 eV in the final-state part alone) and 0.15 eV for Al (6%; 6 molecules; 0.09 eV in the final-state part alone). In tests on a few insulators and semiconductors, a line moved by 0.03 eV on average and 0.16 at most with the holes twice as far apart, at the same coverage (21 holes, in PBEsol); by 0.03 eV on average and 0.10 at most with a thicker slab (9 holes, in PBEsol); by 0.01 eV on average and 0.08 at most with a finer k-mesh (15 holes, in PBEsol); by 0.03 eV on average and 0.13 at most with a cutoff of 600 eV and exact projectors (9 holes, in r²SCAN). Between our thin slabs of one compound, the distance of the substrate's own lines from each other varies by up to about 0.4 eV (0.7 in SrTiO₃). No shift of a surface species from a free molecule was checked against measurements, and such a one also has the error of the face's vacuum level. The lines are for this coverage, and include the field of the species in the other cells. In three PBEsol tests outside metals, a quarter of the coverage moved a line by 0.14 to 0.37 eV, or 14 to 27% of the species' change to the vacuum level. A line also depends on its structure: bonds 0.02 Å shorter moved one molecule's Hf 4f by 0.22 eV.", "substrate": {"about": "Its own lines are of a hole on one atom near the clean slab's middle, which is only 3 Å under its outermost atoms, moved by their initial-state shifts to the mean of that element's atoms there.", "binding_energy_eV": {"Al 2p3/2": {"r²SCAN": 78.69, "HSE06": 78.57, "PBEsol": 78.47}, "O 1s": {"r²SCAN": 535.34, "HSE06": 535.24, "PBEsol": 535.46}}, "electronic_permittivity_in_the_slab's_middle_in_r²SCAN": 3.2, "change_of_the_vacuum_level_from_the_clean_face's_in_r²SCAN_eV": 0.85}, "lines": [{"line": "F 1s", "atom": "F1", "which_is": "F, bonded to Al of the surface", "atoms_like_it_with_itself": 3, "bond_lengths_ang": {"surface Al": [1.7]}, "height_over_the_clean_face's_outermost_heavy_atom_ang": 2.1, "binding_energy_eV": {"r²SCAN": 689.37, "HSE06": 689.38, "PBEsol": 689.39}, "shifts": [{"from": "free NF3's F bonded to N", "eV": {"r²SCAN": -5.43, "HSE06": -5.47, "PBEsol": -5.38}, "initial-state_part_in_r²SCAN_eV": -4.23, "final-state_part_in_r²SCAN_eV": -1.2}], "in_r²SCAN": {"bader_charge_without_and_with_the_hole_e": [-0.81, 0.0], "species'_gain_of_bader_electrons_with_the_hole": 0.24, "range_of_the_like_atoms'_initial-state_shifts_from_this_one_eV": [-0.04, 0.32], "correction_for_the_hole's_images_already_included_eV": 2.39}}, {"line": "N 1s", "atom": "N2", "which_is": "N, bonded to O of the surface", "atoms_like_it_with_itself": 1, "bond_lengths_ang": {"surface O": [1.09]}, "height_over_the_clean_face's_outermost_heavy_atom_ang": 2.0, "binding_energy_eV": {"r²SCAN": null, "HSE06": null, "PBEsol": null}}, {"line": "O 1s", "atom": "O3", "which_is": "surface O bonded to N of the species", "atoms_like_it_with_itself": 1, "bond_lengths_ang": {"species N": [1.09]}, "height_over_the_clean_face's_outermost_heavy_atom_ang": 2.3, "binding_energy_eV": {"r²SCAN": null, "HSE06": null, "PBEsol": null}}, {"line": "Al 2p3/2", "atom": "Al4", "which_is": "surface Al bonded to 3 O, and to F of the species", "atoms_like_it_with_itself": 2, "bond_lengths_ang": {"O": [1.74, 1.74, 1.79], "species F": [1.7]}, "height_over_the_clean_face's_outermost_heavy_atom_ang": 0.4, "binding_energy_eV": {"r²SCAN": 78.17, "HSE06": 78.14, "PBEsol": 78.07}, "shifts": [{"from": "the substrate's own line", "eV": {"r²SCAN": -0.52, "HSE06": -0.44, "PBEsol": -0.41}, "initial-state_part_in_r²SCAN_eV": -1.07, "final-state_part_in_r²SCAN_eV": 0.55}], "in_r²SCAN": {"bader_charge_without_and_with_the_hole_e": [2.49, 3.0], "range_of_the_like_atoms'_initial-state_shifts_from_this_one_eV": [0.0, 0.26], "correction_for_the_hole's_images_already_included_eV": 2.21}}, {"line": "Al 2p3/2", "atom": "Al5", "which_is": "surface Al bonded to 3 O, and to F of the species", "atoms_like_it_with_itself": 1, "bond_lengths_ang": {"O": [1.71, 1.73, 1.88], "species F": [1.65]}, "height_over_the_clean_face's_outermost_heavy_atom_ang": 0.7, "binding_energy_eV": {"r²SCAN": 78.94, "HSE06": 78.93, "PBEsol": 78.79}, "shifts": [{"from": "the substrate's own line", "eV": {"r²SCAN": 0.25, "HSE06": 0.36, "PBEsol": 0.31}, "initial-state_part_in_r²SCAN_eV": -0.44, "final-state_part_in_r²SCAN_eV": 0.69}], "in_r²SCAN": {"bader_charge_without_and_with_the_hole_e": [2.49, 3.0], "correction_for_the_hole's_images_already_included_eV": 2.24}}, {"line": "Al 2p3/2", "atom": "Al6", "which_is": "surface Al bonded to 5 O", "atoms_like_it_with_itself": 2, "bond_lengths_ang": {"O": [1.76, 1.79, 1.81, 1.88, 1.91]}, "height_over_the_clean_face's_outermost_heavy_atom_ang": -1.1, "binding_energy_eV": {"r²SCAN": 78.79, "HSE06": 78.7, "PBEsol": 78.6}, "shifts": [{"from": "the substrate's own line", "eV": {"r²SCAN": 0.1, "HSE06": 0.13, "PBEsol": 0.13}, "initial-state_part_in_r²SCAN_eV": -0.04, "final-state_part_in_r²SCAN_eV": 0.14}], "in_r²SCAN": {"bader_charge_without_and_with_the_hole_e": [2.48, 2.92], "range_of_the_like_atoms'_initial-state_shifts_from_this_one_eV": [0.0, 0.13], "correction_for_the_hole's_images_already_included_eV": 2.07}}, {"line": "O 1s", "atom": "O7", "which_is": "surface O bonded to 4 Al", "atoms_like_it_with_itself": 1, "bond_lengths_ang": {"Al": [1.73, 1.88, 1.9, 2.12]}, "height_over_the_clean_face's_outermost_heavy_atom_ang": 0.0, "binding_energy_eV": {"r²SCAN": 536.69, "HSE06": 536.63, "PBEsol": 536.75}, "shifts": [{"from": "the substrate's own line", "eV": {"r²SCAN": 1.35, "HSE06": 1.39, "PBEsol": 1.28}, "initial-state_part_in_r²SCAN_eV": 0.99, "final-state_part_in_r²SCAN_eV": 0.36}], "in_r²SCAN": {"bader_charge_without_and_with_the_hole_e": [-1.68, -0.96], "correction_for_the_hole's_images_already_included_eV": 2.15}}], "agreement_of_the_functionals": {"shifts_whose_sign_they_agree_on": 4, "shifts_whose_sign_they_disagree_on": 0, "other_shifts_within_0.1_eV_of_zero_in_one_or_more": 1, "their_mean_span": "0.09 eV, or 6% of the shifts' mean size"}, "clean_face's_top_atoms'_binding_energies_in_r²SCAN_eV": ["Al bonded to 3 O, 0.0 Å deep: 79.04", "O bonded to 3 Al, 0.1 Å deep: 535.48", "Al bonded to 6 O, 1.0 Å deep: 78.19", "Al bonded to 6 O, 1.3 Å deep: 78.65"], "structure": {"about": "In Å, with z along the outward normal. The atoms with lines are numbered, and the rest of the species and the slab's nearest atoms follow.", "cell_ang": [[12.576, 0.0, 0.0], [-6.288, 10.891, 0.0], [0.0, 0.0, 20.0]], "atoms": ["F1 0.00 0.00 0.00", "N2 1.41 1.77 -0.08", "O3 0.72 2.57 0.16", "Al4 -0.09 -0.20 -1.68", "Al5 -2.17 4.81 -1.35", "Al6 1.83 5.02 -3.24", "O7 -3.79 5.41 -2.09", "F -2.02 4.70 0.28", "F 3.37 2.82 0.01", "Al 3.55 2.89 -1.67", "O -2.28 3.39 -2.31", "O -1.32 6.05 -2.22", "Al -5.43 5.98 -2.12", "O 1.44 -0.77 -2.29", "O -1.33 -1.26 -2.27", "O 3.21 4.48 -2.29", "O -0.28 1.46 -2.31", "O 1.33 6.39 -2.21", "O 2.86 5.91 -4.43", "O 0.33 5.37 -4.31", "Al -2.76 6.57 -3.19", "O 1.94 3.49 -4.37", "Al -3.65 3.84 -3.51", "O 2.17 1.92 -2.28", "Al 1.71 4.93 -5.75", "O -4.83 2.98 -2.27", "Al 4.44 5.45 -3.38", "O -2.53 5.06 -4.42", "O -3.18 8.05 -2.26", "Al -0.11 6.95 -3.30", "O -4.20 6.95 -4.34", "O -5.23 4.38 -4.36", "Al 2.60 7.52 -2.05"]}, "run_times": ["the ground state of a slab in VASP, in PBEsol and then r²SCAN and then HSE06, with its answer to a field (144 atoms): 2,085 s on 16 vCPUs (AMD EPYC).", "a core hole of a slab in VASP, in PBEsol and then r²SCAN and then HSE06, 7 runs (144 atoms): 816 to 2,197 s each on 16 vCPUs (AMD EPYC, Intel Xeon)."]}